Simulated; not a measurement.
{"material": "Pm-3m AuZn(110) on Fd-3m YPt₂(110)", "family": "joints between two conductors", "design": {"substrate": "YPt2", "film": "AuZn", "fit": 1}, "method": "One abrupt interface between two stoichiometric slabs in vacuum, at 0 K, with the film strained to the substrate. Indices are on the axes of each space group's standard setting. Each crystal was relaxed beforehand in r²SCAN+rVV10 in VASP. The learned potential PET-MAD ranked its faces and endings, and with D3 chose the arrangement, and but for magnetic metals and some other magnets set the film's thinning and inner displacements and each slab's far face, which DFT holds as they are. r²SCAN+rVV10 in our DFT code (PAW, 480 eV, dipole correction) relaxed up to 6 Å on each side of the interface, and the same atoms of each slab alone, for up to three pairs of endings. The values are those of the pair with the highest work of separation less the cost of its two cuts, which is the potential's less what the bare slabs gain in DFT.", "check_against_measurements": {"summary": "The works were compared with published values for 30 pairs. The 6 pairs of solid elements, whose values rest on estimated surface energies, were 0.27 J/m² off (root mean square), but the 24 of a metal on a carbide, nitride or boride, mostly measured as liquid drops and then raised by 28% (the median by which the solid metals' calculated surface energies exceed their liquids' measured surface tensions), were 1.3 J/m² too high on average, and their differences hardly beat predicting none (1.15 against 1.26 J/m²). The work functions of 41 faces, nearly all of elements, were 0.31 eV off, and 0.11 eV too low on average. Works between other compounds, and the distance, are unchecked. About a fifth of the library was added after this comparison: most of its magnets, ordered alloys and semimetals, every crystal of over 24 atoms, and those with Pr, Nd or a noble gas.", "properties": {"work of separation": {"bar": "missed, with an error in a change of 1.18 J/m², against a bar of 0.45 and 1.44 for predicting no change", "least_change_taken_as_resolved": "1.45 J/m²"}, "contact potential": {"bar": "missed, with an error in a change of 0.41 eV, against a bar of 0.30 and 0.82 for predicting no change", "least_change_taken_as_resolved": "0.45 eV"}}}, "warnings": ["Nothing tests how far the two crystals would react in time, or whether this interface could be grown. Other faces, endings or oxygen contents can give very different values."], "substrate": {"formula": "YPt2", "space_group": "Fd-3m", "lattice_lengths_A": [7.633, 7.633, 7.633], "face": "(110)", "cells_in_the_ending": 1, "outer_planes_before_relaxing": "Pt₂, Y₂Pt₂ at 1.3 Å, Pt₂ at 2.7 Å", "on_the_relaxed_bare_face": "each element's outermost atom lies at a depth of 0.0 Å for Pt and 1.0 Å for Y", "bare_work_function_eV": 4.42}, "film": {"formula": "AuZn", "space_group": "Pm-3m", "lattice_lengths_A": [3.14, 3.14, 3.14], "face": "(110)", "cells_in_the_ending": 1, "outer_planes_before_relaxing": "AuZn, AuZn at 2.2 Å", "on_the_relaxed_bare_face": "each element's outermost atom lies at a depth of 0.0 Å for Zn and 0.1 Å for Au", "note": "The lattice lengths are the unstrained crystal's, and the bare levels the strained film's.", "bare_work_function_eV": 4.99}, "fit": "3 cells of AuZn(110) on 1 of YPt₂(110), with [1-11] along [1-10], in 41.2 Å² and 66 atoms; the film is strained by −0.8% and −0.8% in the plane and +1.0% along its normal", "values": {"work_of_separation_J_per_m2": 2.88, "shortest_distance_across_A": 2.46, "contact_potential_eV": 0.57}, "standard_errors": {"work_of_separation_J_per_m2": 0.06, "contact_potential_eV": 0.15, "shortest_distance_across_A": 0.02}, "definitions": {"work_of_separation_J_per_m2": "The energy to part the interface into two relaxed slabs, with the film still strained.", "shortest_distance_across_A": "The shortest distance between an atom of the substrate and one of the film.", "contact_potential_eV": "The film's work function less the substrate's, on the bare faces that join.", "standard_errors": "Rough allowances for tied endings, a field in a slab, charge in r²SCAN's bands or a semimetal's gap on the k-mesh. They aren't statistical, and leave out the method's own error."}, "search": ["the learned potential PET-MAD, with D3's dispersion, relaxed 30 placings of 3 pairs of endings, and has a work of separation of 3.03 J/m² for this one", "YPt₂ ends, before relaxing and in one cell of its face, in Pt₂, Y₂Pt₂ at 1.3 Å, Pt₂ at 2.7 Å", "AuZn ends, before relaxing and in one cell of its face, in AuZn, AuZn at 2.2 Å"], "other_endings": ["in the same DFT with YPt₂ ending in Pt, Y₂Pt₂ at 1.3 Å, Pt₂ at 2.7 Å (the cut goes through a plane of Pt₂, and leaves it partly filled, with Pt), which ranks 0.04 J/m² behind: contact potential +0.88 eV and work of separation 2.77 J/m², with a bare work function of 4.11 eV for YPt₂ and Zn–Pt nearest across (its joined cell's furthest atom, of Zn, moved 1.37 Å; less sure, for a rearranged joined cell and the start of a reaction or of mixing)", "in the same DFT with YPt₂ ending in Y₂Pt₂, Pt₂ at 1.3 Å, Y₂Pt₂ at 2.7 Å, which ranks 0.14 J/m² behind: contact potential +1.57 eV and work of separation 2.74 J/m², with a bare work function of 3.43 eV for YPt₂ and Zn–Pt nearest across (its joined cell's furthest atom, of Zn, moved 1.08 Å)", "another pair of endings ties with the first, in this ranking or in the potential's alone, so its values could have come first"], "bonding": "shortest distance across 2.46 Å (Zn–Pt, the film's atom first); contacts within 1.17 times their covalent radii and 0.7 Å of both atoms' shortest: Zn–Pt 9.7 per nm² at 2.46–2.71 Å, Au–Pt 12.1 per nm² at 2.79–3.17 Å, Au–Y 9.7 per nm² at 3.18–3.28 Å, Zn–Y 4.9 per nm² at 3.18–3.21 Å", "structure": {"cell_A": [[5.397, 0.0, 0.0], [0.0, 7.633, 0.0], [0.0, 0.0, 38.4]], "symbols": "Y Y Pt Pt Pt Pt Y Y Pt Pt Pt Pt Y Y Pt Pt Pt Pt Y Y Pt Pt Pt Pt Y Y Pt Pt Pt Pt Au Zn Au Zn Au Zn Au Zn Au Zn Au Zn Au Zn Au Zn Au Zn Au Zn Au Zn Au Zn Au Zn Au Zn Au Zn Au Zn Au Zn Au Zn", "substrate_atoms": 30, "positions_from_the_learned_potential_A": [[0.0, 5.87, 6.72], [2.7, 3.68, 6.73], [4.05, 0.95, 7.06], [1.35, 0.96, 7.06], [2.7, 6.4, 7.67], [5.39, 3.14, 7.66], [2.71, 1.9, 9.44], [0.01, 0.01, 9.44], [1.35, 4.76, 9.35], [4.05, 4.78, 9.34], [5.4, 2.85, 10.62], [2.7, 6.69, 10.62], [0.0, 5.72, 11.99], [2.7, 3.82, 11.99], [4.05, 0.95, 11.99], [1.35, 0.95, 11.99], [2.7, 6.68, 13.34], [0.0, 2.86, 13.34], [2.7, 1.9, 14.72], [0.01, 7.59, 14.75], [1.36, 4.76, 14.68], [4.06, 4.78, 14.67], [5.39, 2.82, 15.94], [2.72, 6.69, 16.0], [5.33, 5.97, 17.72], [2.73, 3.77, 17.51], [4.02, 1.0, 17.37], [1.34, 0.97, 17.34], [2.58, 6.47, 18.64], [0.1, 3.17, 18.54], [4.45, 0.74, 31.58], [3.55, 3.29, 31.68], [2.65, 2.02, 29.34], [5.35, 2.02, 29.37], [4.45, 0.74, 27.14], [3.55, 3.29, 27.14], [2.76, 2.01, 24.94], [0.09, 2.04, 24.97], [4.57, 0.78, 22.89], [3.41, 3.24, 22.58], [2.29, 2.05, 20.11], [4.9, 2.01, 20.61], [0.85, 3.28, 31.58], [5.35, 5.83, 31.68], [4.45, 4.56, 29.34], [1.75, 4.56, 29.37], [0.85, 3.29, 27.14], [5.35, 5.83, 27.14], [4.43, 4.53, 24.9], [1.73, 4.51, 24.91], [0.75, 3.34, 22.62], [5.17, 5.8, 22.62], [4.04, 4.68, 20.34], [1.38, 4.66, 20.25], [2.65, 5.83, 31.58], [1.75, 0.74, 31.68], [0.85, 7.11, 29.34], [3.55, 7.11, 29.37], [2.65, 5.83, 27.14], [1.75, 0.74, 27.14], [0.84, 7.04, 24.88], [3.51, 7.04, 24.9], [2.48, 5.74, 22.65], [1.86, 0.84, 22.7], [0.72, 7.26, 20.56], [3.5, 7.37, 20.74]], "relaxed_positions_A": [[0.0, 5.87, 6.72], [2.7, 3.68, 6.73], [4.05, 0.95, 7.06], [1.35, 0.96, 7.06], [2.7, 6.4, 7.67], [5.39, 3.14, 7.66], [2.71, 1.9, 9.44], [0.01, 0.01, 9.44], [1.35, 4.76, 9.35], [4.05, 4.78, 9.34], [5.4, 2.85, 10.62], [2.7, 6.69, 10.62], [0.0, 5.72, 11.99], [2.7, 3.82, 11.99], [4.05, 0.95, 11.99], [1.35, 0.95, 11.99], [2.7, 6.68, 13.34], [0.0, 2.86, 13.34], [2.71, 1.9, 14.72], [0.02, 7.6, 14.75], [1.4, 4.73, 14.68], [4.1, 4.8, 14.64], [5.37, 2.86, 15.96], [2.73, 6.67, 16.01], [5.34, 5.97, 17.71], [2.74, 3.76, 17.51], [4.03, 0.99, 17.38], [1.35, 0.97, 17.31], [2.57, 6.48, 18.64], [0.13, 3.15, 18.55], [4.4, 0.75, 31.67], [3.5, 3.3, 31.77], [2.6, 2.03, 29.43], [5.3, 2.03, 29.47], [4.4, 0.76, 27.23], [3.5, 3.3, 27.23], [2.77, 1.98, 25.0], [0.1, 2.02, 25.03], [4.59, 0.76, 22.94], [3.41, 3.23, 22.62], [2.24, 2.06, 20.15], [4.86, 2.0, 20.62], [0.8, 3.3, 31.67], [5.3, 5.84, 31.77], [4.4, 4.58, 29.43], [1.7, 4.57, 29.47], [0.8, 3.3, 27.23], [5.3, 5.85, 27.23], [4.43, 4.51, 24.99], [1.75, 4.49, 24.97], [0.74, 3.32, 22.67], [5.15, 5.79, 22.67], [4.05, 4.69, 20.37], [1.39, 4.66, 20.25], [2.6, 5.84, 31.67], [1.7, 0.76, 31.77], [0.8, 7.12, 29.43], [3.5, 7.12, 29.47], [2.6, 5.85, 27.23], [1.7, 0.76, 27.23], [0.84, 7.04, 24.95], [3.51, 7.01, 24.95], [2.45, 5.73, 22.67], [1.87, 0.82, 22.74], [0.7, 7.25, 20.56], [3.48, 7.36, 20.76]], "largest_force_eV_per_A": 0.027}, "run_times": ["structure search with the learned potential PET-MAD and D3 (66 atoms): 210 s on 16 vCPUs (AMD EPYC).", "r²SCAN+rVV10 relaxation of a slab in our DFT code, 7 runs (30 to 66 atoms): 34 to 375 s each on 16 vCPUs (AMD EPYC, Intel Xeon).", "r²SCAN+rVV10 single point of a slab in our DFT code, 7 runs (30 to 66 atoms): 27 to 142 s each on 16 vCPUs (AMD EPYC)."]}